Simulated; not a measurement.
{"what": "Modifying a surface, as before an etch: added H, on Ge(110), with one H on each top Ge atom", "coverage": "2 H atoms in the cell, which is 1.5 per nm², or 1/3 for each (1×1) cell of the unreconstructed face", "series": "The coverage changes, through 2, 4, 6, 8 and 12 in the cell.", "method": "Plane-wave PAW DFT in our DFT code, with a smooth cutoff centred on 570 eV, a Γ-centred 3×3 mesh, a dipole correction, and Gaussian smearing of 0.02 eV, extrapolated to zero. Slabs and gases were relaxed in r²SCAN+rVV10. RPBE, rev-vdW-DF2 and HSE06 are single points on the r²SCAN+rVV10 structures and lattice, and of those only rev-vdW-DF2 has dispersion. The cell keeps the untreated lattice, so a modified layer can be strained. Energies have no zero-point, thermal or spin–orbit terms, and none is a barrier. Each slab's energy had a search for lower electronic states, spin-polarised ones included (a lighter one in HSE06). Each gas is the lowest of a few shapes, in each functional's own lowest spin, which needn't be the measured ground state.", "starting_surface": "Ge₆₀H₂₄, over 135.8 Å². The slab was cut from the bulk crystal, with 5 atomic layers and an H-capped back. The lowest layer and its H are held.", "search": "Basin hopping with short anneals, on the learned potentials PET-MAD-XS and PET-MAD-S (1.6), which have no spin, tried 4,708 structures, with the added atoms on the surface, in its bonds and beneath it. The lowest structures on like materials and at a neighbouring coverage (after a further search) were also tried here, first on a learned potential. The surface's own atoms could move, but none was added or lost. A structure didn't count if a molecule had come off (but for a hydride that hydrogen bonds hold), if two like added atoms had bonded, if one lay among the held atoms, or if it stood over 6 Å above the starting top. DFT calculated 7 of them and relaxed 2, with PET-MAD-S choosing the optimiser's steps. The lowest in this cell needn't be the real surface's form, nor one that it can reach.", "known_errors": "This kind's check against measurements passed for structures, and missed for energies and levels. In r²SCAN+rVV10, 25 bond lengths of adatoms on metals, Si and Ge were off by a mean 1.3% (0.03 Å), and the commonest site was right in all 30 layers, though for I on Ni(100) the lowest structure was a rebuilt one, and not the measured overlayer. It overbound H, O, Cl and I on metals by a mean 12% of the bond to the free atom (0.41 eV in 14 cases, against a mark of 8%), and by 28% in the four with a halogen. On those 14, rev-vdW-DF2 erred by 12% and RPBE by 5%. They take the lowest calculated coverage, which can be below the measured one. In r²SCAN+rVV10, eight changes of a work function, ionisation energy or electron affinity were off by a mean 38% (0.51 eV, against a mark of 25%), and 11 of 12 measured signs were right. The largest error was 87% (2.6 eV), for O on diamond, where the search found a rebuilt layer that the real surface needn't have. No binding energy was checked on a semiconductor. Against nine measured enthalpies of reactions among main-group gases, the bare electronic energies were off by a mean 2% (0.16 eV) in r²SCAN+rVV10, 8% in RPBE, 5% in rev-vdW-DF2 and 2% in HSE06. Against four of tungsten's fluorides, which also lack spin–orbit coupling, r²SCAN+rVV10 overbound by a mean 7% (0.9 eV). Removal energies haven't been checked against measurements, and aren't etch rates. They can jump by several eV between coverages, with how well the hole heals. Of about 1,600 whose remaining atoms another calculation also reached, a fifth were over 10% lower with the rest in its lowest known form. RPBE's removal energies can be far below the others'. In one test each on Si, TiN and HfO₂, relaxing the slabs in RPBE at its own volume raised them by 1, 5 and 19% (up to 0.65 eV), which closed under a fifth of that difference. A second search, twice as hard and from another seed, ended over 0.05 eV a cell above or below the first in 3 of 78 plain overlayers, and in 33 of 76 rebuilt layers. Those 33 differed by a median 3% of the mean reaction energy (0.04 eV), and four by over 10%. On the same structures and one k-point, VASP differed from our DFT code by a mean 0.7% in both 173 reaction energies (0.01 eV) and 100 removal energies (0.03 eV). Lower structures can still have been missed. A rebuilt layer's shift of levels depends on the structure that its search ended in, which all the methods share. In 76 such layers a second search moved it by a mean 22% (0.24 eV) in r²SCAN+rVV10, and by up to 2 eV, with a change of sign. It moved 78 plain overlayers' shifts by a mean 4%, and seven of those by 0.05 to 0.5 eV.", "lowest_structure_in_r²SCAN+rVV10": "Back bonds broken in the cell: 1. Added atoms that lie beneath a neighbour: 0. Atoms other than H, N, O, S and halogens that lie over 1.2 Å from the starting places that they best match: 1 Ge (up to 1.5 Å).", "reaction_energies_eV (negative is downhill)": [{"reaction": "1/2 H₂(g) → H(surface)", "mean_from_the_starting_surface": {"r²SCAN+rVV10": 0.3, "RPBE": 0.36, "rev-vdW-DF2": 0.32, "HSE06": 0.3}, "methods_on_its_sign": "they agree"}, {"reaction": "H(g) → H(surface)", "mean_from_the_starting_surface": {"r²SCAN+rVV10": -2.03, "RPBE": -1.93, "rev-vdW-DF2": -2.11, "HSE06": -1.96}, "methods_on_its_sign": "they agree"}], "taking_off_an_atom": {"about": "The energy to take one atom of the surface into the gas, alone or with ligands from within 5 Å. PET-MAD-S ranked up to 12 unlike atoms that have enough within that reach, mostly with only their own and the nearest others, and DFT relaxed what the easiest of those left behind. That had no further search, so each value is an upper bound on its reaction's energy in this cell. A lone atom was taken from a modified site. Bonds and moves are net changes, since a like atom can drop into the hole. Only these products were tried.", "from_this_surface": [{"leaves_as": "GeH₂(g)", "its_unpaired_electrons_in_r²SCAN+rVV10": 0, "energy_eV": {"r²SCAN+rVV10": 4.15, "RPBE": 2.9, "rev-vdW-DF2": 3.39, "HSE06": 3.89}, "methods_on_the_sign": "they agree", "bonds_cut": {"Ge–Ge": 2}, "its_ligands": "It had 2 of its 2 ligands already.", "atoms_tried": 12, "largest_move_of_the_rest_Å": 0.93, "doubts": ["Some of these results are doubtful; see the notes after them."], "with_the_rest_in_its_lowest_known_form": {"about": "Another calculation reached a lower structure of the remaining atoms, by taking GeO off the surface with added O (1 in the cell). Getting there from this one may take several hops, which weren't calculated.", "energy_eV": {"r²SCAN+rVV10": 3.1, "RPBE": 2.11, "rev-vdW-DF2": 2.6, "HSE06": 2.77}}, "notes_on_the_results": {"doubts": ["It has little or no gap in r²SCAN+rVV10, and the mesh was chosen for a slab with one."]}}, {"leaves_as": "GeH₄(g)", "its_unpaired_electrons_in_r²SCAN+rVV10": 0, "energy_eV": {"r²SCAN+rVV10": 2.24, "RPBE": 0.93, "rev-vdW-DF2": 1.54, "HSE06": 2.0}, "methods_on_the_sign": "they agree", "bonds_cut": {"Ge–Ge": 3, "Ge–H": 3}, "net_bonds_gained_by_the_rest": {"Ge–Ge": 3}, "its_ligands": "It had 1 of its 4 ligands, and took 3 from other atoms.", "atoms_tried": 12, "largest_move_of_the_rest_Å": 1.55, "doubts": ["Some of these results are doubtful; see the notes after them."], "notes_on_the_results": {"doubts": ["It has little or no gap in r²SCAN+rVV10, and the mesh was chosen for a slab with one."]}}], "from_the_starting_surface": [{"leaves_as": "GeH(g)", "its_unpaired_electrons_in_r²SCAN+rVV10": 1, "energy_eV": {"r²SCAN+rVV10": 5.27, "RPBE": 4.0, "rev-vdW-DF2": 4.51, "HSE06": 5.09}, "methods_on_the_sign": "they agree", "bonds_cut": {"Ge–Ge": 3}, "net_bonds_gained_by_the_rest": {"Ge–Ge": 2}, "its_ligands": "It had 1 of its 1 ligand already.", "atoms_tried": 2, "largest_move_of_the_rest_Å": 1.29, "doubts": ["Some of these results are doubtful; see the notes after them."], "notes_on_the_results": {"doubts": ["It has little or no gap in r²SCAN+rVV10, and the mesh was chosen for a slab with one."]}}]}, "the_modified_layer": {"about": "All in r²SCAN+rVV10, as means over each group. For the surface's own atoms, two numbers are the values before and after the modification. Bonds are judged by distance. A back bond joins two of the starting surface's atoms, other than H and terminal groups, and counts as broken once it's 25% longer or another atom has gone into it. ICOHP (more negative for a stronger covalent bond, and not a bond energy) and the bond order ICOBI come from our DFT code's own, still provisional projection, and compare only between bonds of the same elements. Bader's charges are left out where their basins are in doubt. Löwdin's depend on the projection, and show only trends.", "added_atoms": [{"atoms": "2 H, bonded to 1 Ge", "height_over_those_Å": 1.29, "Bader_charge_e": -0.33, "Löwdin_charge_e": -0.04, "H–Ge": {"length_Å": 1.538, "ICOHP_eV": -6.07, "ICOBI": 0.92}}], "lowest_and_highest_added_atom_over_the_starting_top_Å": [-2.09, 1.31], "mean_distance_to_the_nearest_like_added_atom_Å": {"H": 4.07}, "the_surface's_atoms": [{"atoms": "2 Ge, bonded to 1 H of the added atoms", "rise_Å": 0.56, "Bader_charge_e": [0.15, 0.48], "change_of_Löwdin_charge_e": 0.08, "back_bonds_an_atom": {"before": 3.5, "kept": 2.5, "broken": 1.0}, "kept_back_bonds": {"to": "Ge", "length_Å": [2.441, 2.439], "ICOHP_eV": [-5.29, -5.32], "ICOBI": [0.904, 0.913]}}], "broken_back_bonds_in_the_cell": 1}, "levels_eV": {"about": "The edges are the highest filled and lowest empty levels on the mesh, from the vacuum over the top face. The whole slab's are often states of its untreated back, so the upper half's take only levels with a third or more of their weight above about the starting slab's middle, and can jump by 1 eV or more as a level crosses that share. They are a thin slab's, which may be surface states, and aren't the bulk's ionisation energy or electron affinity.", "edges": {"r²SCAN+rVV10": {"before": {"whole_slab": [-4.43, -3.41], "upper_half": [-4.43, -3.41]}, "after": {"whole_slab": [-4.51, -3.47], "upper_half": [-4.5, -3.47]}}, "HSE06": {"before": {"whole_slab": [-4.59, -3.19], "upper_half": [-4.59, -3.19]}, "after": {"whole_slab": [-4.67, -3.25], "upper_half": [-4.67, -3.25]}}}, "rise_of_the_vacuum_level_over_the_held_atoms'_potential": {"r²SCAN+rVV10": 0.04, "RPBE": 0.04, "rev-vdW-DF2": 0.04, "HSE06": 0.05}}, "other_structures": {"others_that_r²SCAN+rVV10_relaxed_to_within_0.01_to_0.2_eV_a_cell": 0}, "structure": {"about": "Relaxed in r²SCAN+rVV10, in Cartesian Å, and without its 48 deepest atoms.", "cell": [[12.0, 0.0, 0.0], [0.0, 11.313, 0.0], [0.0, 0.0, 30.0]], "added": ["H 8.00 6.81 13.76", "H 8.00 9.04 10.36"], "others": ["H 8.00 9.04 12.71", "H 3.97 3.67 12.45", "H 0.03 3.67 12.45", "H 4.03 9.37 12.44", "H 11.97 9.37 12.44", "H 2.00 0.54 12.44", "H 2.00 6.22 12.44", "H 8.00 3.73 12.42", "H 6.01 0.53 12.42", "H 9.99 0.53 12.42", "Ge 8.00 7.54 12.41", "H 10.64 5.80 12.30", "H 5.36 5.80 12.30", "Ge 10.10 6.87 11.33", "Ge 5.90 6.87 11.33", "Ge 4.04 8.47 11.20", "Ge 11.96 8.47 11.20", "Ge 2.00 7.12 11.19", "Ge 6.00 1.44 11.18", "Ge 10.00 1.44 11.18", "Ge 8.00 2.82 11.18", "Ge 0.01 2.81 11.18", "Ge 3.99 2.81 11.18", "Ge 2.00 1.42 11.17", "Ge 2.00 5.67 9.23", "Ge 2.00 11.28 9.22", "Ge 9.99 5.66 9.22", "Ge 6.02 5.66 9.22", "Ge 4.02 9.89 9.22", "Ge 11.98 9.89 9.22", "Ge 4.00 4.26 9.21", "Ge 12.00 4.26 9.21", "Ge 8.00 4.24 9.20", "Ge 5.99 0.02 9.20", "Ge 10.01 0.02 9.20", "Ge 8.00 9.96 9.12"]}, "run_times": ["r²SCAN+rVV10 relaxation of the starting surface in our DFT code, with other functionals' single points (84 atoms): 1,181 s on 16 vCPUs (AMD EPYC).", "r²SCAN+rVV10 relaxations of a gas in our DFT code, with other functionals' single points, 5 runs (1 to 5 atoms): 29 to 582 s each on 8 vCPUs (AMD EPYC, Intel Xeon).", "relaxations with the treatment undone, on the learned potential PET-MAD-S (1.6): 20 s on 16 vCPUs (AMD EPYC 9755).", "r²SCAN+rVV10 relaxations of the surfaces that products leave behind, in our DFT code, with other functionals' single points, 2 runs (82 to 83 atoms): 1,580 to 7,421 s each on 16 vCPUs (AMD EPYC).", "HSE06 single points in our DFT code, from r²SCAN+rVV10's states, 2 runs (84 to 86 atoms): 108 to 141 s each on one H100.", "a look for atoms to remove, on the learned potential PET-MAD-S (1.6): 17 s on 16 vCPUs (Intel Xeon).", "basin hopping on the learned potentials PET-MAD-XS and PET-MAD-S (1.6), 3 runs (86 atoms): 645 to 1,161 s each on 16 vCPUs (AMD EPYC, Intel Xeon).", "r²SCAN+rVV10 relaxations of a coverage's candidates in our DFT code, with other functionals' single points (86 atoms): 1,458 s on 16 vCPUs (AMD EPYC).", "relaxations with a learned potential, and not DFT, 2 runs (86 atoms): 1 s each on one shared H100."]}